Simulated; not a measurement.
{"formula": "Cs2Ti(BO3)2", "space_group": "R-3m", "property": "spin–orbit splittings at the band edges", "method": {"name": "r²SCAN with spin–orbit coupling", "program": "dft", "known_error": "In our tests on 11 semiconductors with no atom heavier than tellurium, r²SCAN's split-off energies were typically 5% under the measured ones (in Carrier and Wei, arXiv:cond-mat/0403409), while its gaps are usually too narrow, and its spin splittings have had only one test against measurement (Sakano et al., arXiv:1205.3005)."}, "notes": ["The bands, and so the gap, were made self-consistent with spin–orbit coupling, with no atom moved.", "The crystal has an inversion, which with time reversal keeps every level twofold, so no band's spins are split.", "The remaining notes are on the crystal's structure and ground state.", "The gap in r²SCAN is typically 20 to 30% too narrow, by our tests."], "structure": {"cell": {"a": 5.18, "c": 22.191}, "sites": [["Cs", "6c", 0, 0, 0.2199], ["Ti", "3a", 0, 0, 0], ["B", "6c", 0, 0, 0.3817], ["O", "18h", 0.1536, 0.8464, 0.6158]], "relaxed_in": "r²SCAN", "starting_structure": "a guess, made by putting other elements into a structure that a learned potential had relaxed, and scaling its cell"}, "values": {"r²SCAN_gap_without_the_coupling_eV": 2.38, "r²SCAN_gap_with_the_coupling_eV": 2.38, "valence_top_at": "Γ", "conduction_bottom_at": "Γ", "valence_spin_splitting_meV": 0, "valence_spin_splitting_coefficient_α_eV_Å": 0, "conduction_spin_splitting_meV": 0, "conduction_spin_splitting_coefficient_α_eV_Å": 0}, "ground_state": {"method": "r²SCAN", "program": "dft", "energy_above_hull_meV_per_atom": 52, "magnetic_order": "none"}, "notes_on_the_results": {"notes": ["Without the coupling, neither edge is a threefold level that lies clear of the other bands, so no split-off energy is given."]}, "run_times": {"this_property": ["r²SCAN+SOC single point with band energies (11 atoms, 49 k-points, with a search for the band edges over many further k-points): 9 s on 16 vCPUs (Intel Xeon)."]}}